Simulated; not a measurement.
{"formula": "SrCN2", "space_group": "R-3m", "property": "point defect", "of": {"defect": "Sr vacancy"}, "method": {"name": "r²SCAN supercell at one k-point, searched from several starting structures in PBEsol, corrected for its size, and set against HSE06's band edges", "program": "VASP 6.6.1, with our DFT code for the band edges and the permittivity, and pydefect 0.10.1 for the correction", "known_error": "This sort of defect wasn't checked systematically, but donors' levels deeper than 0.1 eV were 0.4 eV from measured ones on average, and anion vacancies' 0.6 eV, and localised holes were up to 0.8 eV too deep; formation energies were 0.5 eV off for Schottky and Frenkel pairs, nearly all in halides, and a like calculation of neutral oxygen vacancies was 0.8 eV off."}, "notes": ["Charges from +4 to −2 were calculated, in a supercell of 48 atoms whose images lie 9.7 Å apart. There, at one mean-value k-point, away from Γ, VASP relaxed 30 defect structures with PBEsol, and then, with r²SCAN, the best at each charge that the defect held. A relaxation stops, often at its first step in the second functional, once it is predicted to gain under 4 meV more in the first or 8 meV in the second, and that gain is counted. One that runs out of steps may have up to 50 meV left. The size correction (after Kumagai and Oba) uses a static permittivity of 6.2 to 9.5 by axis.", "The remaining notes are on the crystal's structure and ground state.", "The gap in r²SCAN is typically 20 to 30% too narrow, by our tests."], "caution": "Some of these results are doubtful; see the notes after them.", "values": {"host_band_gap_eV": 4.38, "stable_charges": [0, -1, -2], "further_charges_may_be_stable": true, "transition_levels": [{"charges": "0/-1", "above_valence_band_eV": null, "below_conduction_band_eV": null}, {"charges": "-1/-2", "above_valence_band_eV": 1.83, "below_conduction_band_eV": 2.55, "kind": "hole localised at the defect"}], "formation_energy_with_fermi_level_at_valence_band_top_eV": {"0": 5.8, "-1": 6.52, "-2": 8.35}, "formation_energy_with_fermi_level_in_mid_gap_eV": 3.97, "growth_for_these_energies": {"favours_the_defect": "most", "chemical_potentials_from_elements_at_0_K_eV": {"Sr": -1.87}, "in_equilibrium_with": ["elemental C", "N₂ gas at 1000 K and 1 bar"]}, "opposite_growth": {"chemical_potentials_from_elements_at_0_K_eV": {"Sr": -0.12}, "in_equilibrium_with": ["solid Sr₂C₃ from our own calculations", "solid Sr₂N from the Materials Project"], "adds_to_formation_energy_eV": 1.74}, "unpaired_electrons": {"0": 0, "-1": 1, "-2": 0}, "capture_of_a_carrier": {"charge_before": -1, "captures": "electron", "zero_phonon_line_eV": 2.55, "relaxation_energy_eV": 0.83, "mean_phonon_energy_meV": 50, "huang_rhys_factor": 16.5, "classical_barrier_to_nonradiative_capture_eV": 0.9, "emission_peak_if_radiative_eV": 1.72, "emission_width_at_300_K_eV": 0.55}}, "structure": {"cell": {"a": 3.973, "c": 15.095}, "sites": [["Sr", "3a", 0, 0, 0], ["C", "3b", 0, 0, 0.5], ["N", "6c", 0, 0, 0.4185]], "relaxed_in": "r²SCAN", "starting_structure": "a measured one from the Crystallography Open Database"}, "ground_state": {"method": "r²SCAN", "program": "our DFT code", "energy_above_hull_meV_per_atom": 0, "magnetic_order": "none"}, "notes_on_the_results": {"notes": ["Aligned by the mean electrostatic potential, HSE06's valence-band top lies 0.50 eV below r²SCAN's, and its conduction-band bottom 0.33 eV above r²SCAN's, whose gap is 3.55 eV with the supercell's settings. Unless it is said below, a deep level stays put while those edges move, so its depth changes by that edge's shift.", "The level (0/−1) isn't settled, since if the localised hole comes out too deep, it comes out too near the valence band. The crossing (0/−2) doesn't depend on that, and lies 1.27 eV above the valence-band top. At the level (−1/−2) the hole is localised on and around one N (one with 1 C and 2 Sr neighbours). Its energy is taken from the orbital that it empties, in the distorted cell with that orbital filled, since r²SCAN would spread it out, and moves with the valence-band top from r²SCAN to HSE06.", "At a charge of −2, its 6 nearest N (at first 2.63 Å away) move about 0.45 Å outwards. At a charge of 0, one N atom nearby moves 1.8 Å towards the site, and then has 1 N at 1.11 Å, while one other N atom moves 1.8 Å towards the site. At a charge of −1 the defect has the localised hole. 46% of its orbital is on one N, with 43% on another N nearby. The first N's bond to C, of 1.22 Å, hardly changes, and its 2 bonds to Sr, of 2.53 Å, lengthen by between 0.12 and 0.14 Å.", "At a charge of −1 the defect can capture an electron from the conduction-band bottom, which frees 2.55 eV. The atoms then move, by 3.9 amu^½ Å in mass-weighted distance, and give 0.83 eV to phonons, so the emission peaks at 1.72 eV. Of that relaxation, 0.34 eV is the correction for the cell's size, mostly for the ions' polarisation beyond it. The motion and its forces are only those within the cell. By the forces that set off that motion, the phonons' mean energy is 50 meV, and so the Huang–Rhys factor is 17. That makes the band 0.48 eV wide at half its height in the cold, and 0.55 eV at 300 K. The two states' parabolas cross 0.90 eV up, which is the classical barrier to capture without light. Any error in HSE06's gap passes into these energies. Stiff modes rule the phonons' mean energy, so the Huang–Rhys factor is a lower bound. In our tests in GaN, this method's emission peaks were 0.15 to 0.9 eV too low.", "At a charge of 0 or above, the vacancy's holes can bond the anions around it in many ways. So further starting structures brought those anions together, or moved one towards the empty site. The most promising new structures, if any, were also relaxed in r²SCAN, and count where it finds them clearly lower. A still lower one isn't ruled out. At a charge of +1, r²SCAN's own state would be stable. It is left out, since this method can't put a further hole's energy on the same footing as the trapped first one's, so the defect may well turn positive.", "These further numbers aren't settled. A state at a charge of +1 isn't counted, since this method can't put a further, loosely held hole on the same footing as the trapped first one. If it is counted, then by r²SCAN's own states, at +4, +3, +2, +1, 0, −1 and −2, without the trapped one, (+1/0) lies 0.32 eV above the valence-band top.", "By this method a hole also traps itself in the perfect crystal, by 0.33 eV, so no more than the rest of its depth binds it to the defect.", "These numbers aren't settled, and are only for information. Counted from the valence-band top, the runs put the level (0/−1) at 0.71 eV.", "With the Fermi level at the valence-band top, the formation energy is 7.04 eV at a charge of +2. By these runs that charge is never stable, and in a larger cell the defect may not keep it.", "N₂ is taken as no richer than at 1000 K and 1 bar, and all else is at 0 K. With the Fermi level less than 0.21 eV below the conduction-band bottom its energy is below zero, so it would form until it had pushed the Fermi level back.", "The size correction reaches 1.6 eV, so the energy at a charge of −2 is less sure. Only the nearest neighbours are listed, so longer bonds may be left out. HSE06 often makes so wide a gap too narrow, by a few tenths of an eV or, in the widest, by over 2 eV, so levels may lie further from one edge or both than is given, and one just inside the true gap may be missed. The edges' error also passes into the formation energies of charged states, and of those with a shallow or localised carrier.", "Another form of this crystal is 1 meV per atom lower, so this one may be unstable to a distortion that this supercell can't hold."]}, "run_times": {"this_property": ["Our DFT code, r²SCAN single point (4 atoms, 196 k-points): 4 s on 4 vCPUs (AMD EPYC).", "Our DFT code, HSE06 single point with band energies (4 atoms, 108 k-points, bands at 2 k-points): 7 s on 16 vCPUs (AMD EPYC).", "Our DFT code, r²SCAN single point with band energies (4 atoms, 320 k-points, bands at 4 k-points): 6 s on 4 vCPUs (AMD EPYC).", "Our DFT code, r²SCAN DFPT Γ-point phonons, permittivity and Born charges with their ground state (4 atoms, 196 k-points, further k-points of its own for the field's response): 16 s on 4 vCPUs (AMD EPYC).", "pydefect, finite-size charge corrections, 38 runs: 1 to 4 s each on 4 vCPUs, summing to 1.8 min.", "Its runs, timed or not, include those on the perfect crystal, and any on an element, but not those behind its hull of competing phases."]}}